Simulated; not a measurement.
{"formula": "Nb6CoAl", "space_group": "Pm-3", "property": "magnetic ground state among collinear orders", "method": {"name": "r²SCAN", "program": "dft", "known_error": "On metals of V to Ni other than oxides and halides in our tests, it told rightly whether a magnet has a net moment or is an antiferromagnet in 82 of 96, made strong magnets' net moments 14% too large on average, and gave moments to 13 of 22 that have no magnetic order. Its competing phases and elements may have used any of our builds. Put on one zero, their energies agreed within 0.13 meV per atom in nine of ten, but about one magnetic run in fifty ended in another state."}, "notes": ["The moments are spins alone, and a site's is that within a sphere whose radius is about 0.4 of its atom's shortest bond.", "The polarisation is averaged over about 0.1 eV.", "Moments that are too large can reverse the polarisation's sign, as they do in iron.", "r²SCAN puts the magnetic metals Cr, Fe and Co too low in energy beside many of their compounds, so one that has been made can seem unstable, most of all where that element is among its competing phases.", "In our tests r²SCAN made most magnetic metals' net moments too large, a few by over half. A weak moment can be several times too large, and even a large one may not be real."], "caution": "Some of these results are doubtful; see the notes after them.", "structure": {"cell": {"a": 5.124}, "sites": [["Nb", "6f", 0.2441, 0, 0.5], ["Co", "1a", 0, 0, 0], ["Al", "1b", 0.5, 0.5, 0.5]], "relaxed_in": "r²SCAN", "starting_structure": "a calculated one from the Alexandria database"}, "values": {"magnetic_order": "ferromagnetic", "kind_of_order_is_decided_in_this_method": true, "net_moment_μB_per_formula_unit": 1.07, "magnetisation_T": 0.093, "site_moments_μB": {"Co": 1.38}, "spin_polarisation_at_fermi_level_percent": 34, "list_of_orders": [{"order": "parallel spins", "energy_meV_per_magnetic_atom": 0}, {"order": "spins opposed in 2/3 of the Co–Co pairs at 5.12 Å", "energy_meV_per_magnetic_atom": 0.8}, {"order": "spins opposed in 1/3 of the Co–Co pairs at 5.12 Å", "energy_meV_per_magnetic_atom": 1.0}, {"order": "spins opposed in 5/6 of the Co–Co pairs at 5.12 Å", "energy_meV_per_magnetic_atom": 17.3}, {"order": "spins opposed in all of the Co–Co pairs at 5.12 Å", "energy_meV_per_magnetic_atom": 24}]}, "ground_state": {"method": "r²SCAN", "program": "dft", "energy_above_hull_meV_per_atom": 58}, "notes_on_the_results": {"notes": ["By their coarse meshes of k-points, the list's energies can be several meV off.", "This is the lowest state found from six collinear starts. The list's distances and energies, per Co, are from rougher runs with fewer k-points, on the structure relaxed from parallel spins. With the two compared states relaxed and with the full k-points, the best other state lies 4.1 meV per Co higher. The list leaves out the state without moments, which lies at +90."]}}